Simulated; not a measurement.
{"formula": "Cs2SnOS2", "space_group": "C2/m", "property": "spin–orbit splittings at the band edges", "method": {"name": "r²SCAN with spin–orbit coupling", "program": "dft", "known_error": "In our tests on 11 semiconductors with no atom heavier than tellurium, r²SCAN's split-off energies were typically 5% under the measured ones (in Carrier and Wei, arXiv:cond-mat/0403409), while its gaps are usually too narrow, and its spin splittings have had only one test against measurement (Sakano et al., arXiv:1205.3005)."}, "notes": ["The bands, and so the gap, were made self-consistent with spin–orbit coupling, with no atom moved.", "The crystal has an inversion, which with time reversal keeps every level twofold, so no band's spins are split.", "Coordinates of k are in the reciprocal axes of the conventional cell.", "The remaining notes are on the crystal's structure and ground state.", "The gap in r²SCAN+rVV10 is typically 20 to 30% too narrow, by our tests."], "structure": {"cell": {"a": 14.793, "b": 7, "c": 10.118, "beta": 131.41}, "sites": [["Cs", "4i", 0.0582, 0, 0.2966], ["Cs", "4i", 0.3154, 0, 0.199], ["Sn", "4i", 0.3798, 0, 0.8171], ["O", "4g", 0, 0.3021, 0], ["S", "4i", 0.1994, 0, 0.7613], ["S", "4i", 0.3768, 0, 0.5838]], "relaxed_in": "r²SCAN+rVV10", "starting_structure": "a calculated one, made by putting other elements into a structure from the Materials Project or the Crystallography Open Database and relaxing it with the learned potential PET-OMat"}, "values": {"r²SCAN_gap_without_the_coupling_eV": 2.84, "r²SCAN_gap_with_the_coupling_eV": 2.84, "valence_top_at": "near k = (0.92, 0, 0.04)", "conduction_bottom_at": "Γ", "valence_spin_splitting_meV": 0, "valence_spin_splitting_coefficient_α_eV_Å": 0, "conduction_spin_splitting_meV": 0, "conduction_spin_splitting_coefficient_α_eV_Å": 0}, "ground_state": {"method": "r²SCAN+rVV10", "program": "dft", "energy_above_hull_meV_per_atom": 80, "magnetic_order": "none"}, "notes_on_the_results": {"notes": ["Without the coupling, neither edge is a threefold level that lies clear of the other bands, so no split-off energy is given."]}, "run_times": {"this_property": ["r²SCAN single point, 2 runs (12 atoms): 7 s (24 k-points) and 27 s (96 k-points) on 4 vCPUs (Intel Xeon).", "r²SCAN single point with band energies (12 atoms, 24 k-points, bands at 61 k-points): 16 s on 16 vCPUs (Intel Xeon).", "r²SCAN single point with band energies (12 atoms, 24 k-points, bands at 10 k-points): 13 s on 4 vCPUs (Intel Xeon).", "r²SCAN+SOC single point with band energies (12 atoms, 24 k-points, with a search for the band edges over many further k-points): 8 s on 16 vCPUs (AMD EPYC).", "Together these used 9.5 vCPU-minutes."]}}